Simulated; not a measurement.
{"formula": "Tc2P3", "space_group": "C2/m", "property": "plasma frequency and Fermi velocity", "method": {"name": "r²SCAN", "program": "The DFT code and BoltzTraP2 26.3.1", "known_error": "In our tests on 28 metals, its plasma frequencies missed the measured ones by 13% in the median and were mostly too high, most of all in the magnets Fe and FeSn, at 1.7 and 2.6 times the measured."}, "notes": ["BoltzTraP2 interpolated the bands from 1130 irreducible k-points. The sums over the Fermi surface are at 300 K, without spin–orbit coupling. The plasma frequency is Drude's, unscreened. All electrons are taken to have one mean free path λ, which isn't calculated. Correlations that make electrons heavier are left out."], "structure": {"cell": {"a": 12.337, "b": 3.11, "c": 9.012, "beta": 123.94}, "sites": [["Tc", "4i", 0.1337, 0, 0.3548], ["Tc", "4i", 0.2498, 0, 0.1366], ["P", "4i", 0.0896, 0, 0.8228], ["P", "4i", 0.3895, 0, 0.4604], ["P", "4i", 0.402, 0, 0.8705]], "relaxed_in": "r²SCAN", "starting_structure": "a calculated one from the Materials Project"}, "values": {"plasma_frequency_eV": 2.55, "rms_fermi_velocity_1e5_m_per_s": 3.53, "resistivity_times_mean_free_path_1e-16_ohm_m2": 28.6, "lowest_plasma_frequency_eV": 1.74, "highest_plasma_frequency_eV": 3.23, "resistivity_times_mean_free_path_along_best_axis_1e-16_ohm_m2": 19.1, "resistivity_times_mean_free_path_along_worst_axis_1e-16_ohm_m2": 62.5}, "ground_state": {"method": "r²SCAN", "program": "dft", "energy_above_hull_meV_per_atom": 0, "magnetic_order": "none"}, "notes_on_the_results": {"notes": ["The plasma frequency is 3.23 eV along b, 2.45 at 7° from c and 1.74 at 7° from the normal to the bc plane, with a root mean square of 2.55. On their own k-mesh, these sums have 0.29 states per eV and atom at the Fermi level.", "The resistivity times λ is 19.1 × 10⁻¹⁶ Ω m² along b, 27.5 at 6° from c and 62.5 at 6° from the normal to the bc plane, with a harmonic mean of 28.6."]}, "run_times": {"this_property": ["r²SCAN single point with band energies, 5 runs (10 atoms, 375 k-points): from 8 s (bands at 148 k-points) to 24 s (bands at 320 k-points) on 16 vCPUs (AMD EPYC), summing to 78 s.", "BoltzTraP2, band interpolation and Boltzmann transport, 3 runs (10 atoms, 4 bands): from 3 s (148 irreducible k-points) to 9 s (1,130 irreducible k-points) on 4 vCPUs (AMD EPYC), summing to 16 s.", "Together these used 22 vCPU-minutes."]}}